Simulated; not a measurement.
{"formula": "Zr2Co3Ru", "space_group": "R-3m", "property": "relaxed structure and formation energy", "method": {"name": "r²SCAN", "program": "dft", "known_error": "On magnetic metals in our tests, it missed measured formation enthalpies by 0.08 eV per atom and volumes by 2% on average. Its competing phases and elements may have used any of our builds. Put on one zero, their energies agreed within 0.13 meV per atom in nine of ten, but about one magnetic run in fifty ended in another state."}, "notes": ["A learned potential took the relaxation's first steps, and DFT finished it. No distortion of lower symmetry was looked for, except any that an order of spins or orbitals brings, so the crystal may be unstable against one.", "The hull is built from a list of measured and predicted phases of these elements, in the same method. Most of those were relaxed by a learned potential and then loosely by DFT, which in a few left the potential's cell as it was.", "In our tests the cohesive energies of 22 transition metals missed by 0.4 eV per atom on average, and a compound carries its elements' errors in proportion.", "The states at the Fermi level are averaged over about 0.1 eV.", "The formation energy is relative to ω-Zr (lower in r²SCAN than its usual form), ferromagnetic fcc Co (lower in r²SCAN than its usual form) and hcp Ru.", "Our list of phases has no other structure of this formula, so none was compared.", "r²SCAN puts the magnetic metals Cr, Fe and Co too low in energy beside many of their compounds, so one that has been made can seem unstable, most of all where that element is among its competing phases. In our tests, the formation energies of CoSb, Co₂P, Zr₂Co, HfCo₂, FeGe, FeSi and Cr₃Si lay about 0.1 to 0.2 eV per atom above measured ones, but those of Pt's alloys with Cr or Fe (CrPt₃, FePt, FePt₃ and Fe₃Pt) lay about as far below.", "r²SCAN can give a metal moments that are too large, or that the real one lacks, and can choose the wrong order."], "structure": {"cell": {"a": 4.922, "c": 12.582}, "sites": [["Zr", "6c", 0, 0, 0.3766], ["Co", "9d", 0.5, 0, 0.5], ["Ru", "3a", 0, 0, 0]], "relaxed_in": "r²SCAN", "before_relaxation": {"source": "a calculated one from the Alexandria database", "space_group": "R-3m", "cell": {"a": 4.928, "c": 12.41}, "sites": [["Zr", "6c", 0, 0, 0.3764], ["Co", "9d", 0.5, 0, 0.5], ["Ru", "3a", 0, 0, 0]]}}, "values": {"formation_energy_eV_per_atom": -0.283, "energy_above_hull_meV_per_atom": 99, "cohesive_energy_eV_per_atom": 5.59, "band_gap_eV": 0.0, "states_at_fermi_level_per_eV_per_atom": 0.84, "unenhanced_sommerfeld_coefficient_mJ_per_K2_per_mol_of_atoms": 1.97, "density_g_per_cm3": 8.69, "volume_Å3_per_atom": 14.67, "magnetic_order": "ferromagnetic", "kind_of_order_is_decided_in_this_method": true, "net_moment_μB_per_formula_unit": 3.82, "dimensions_of_bonding": 3, "is_polar": false, "nearest_neighbours_Å": {"Co–Co": 2.46, "Co–Ru": 2.53, "Zr–Ru": 2.89}, "neighbours": {"Zr": "3 Ru at 2.89 Å, 9 Co (6 at 2.91 and 3 at 3.00 Å) and 4 Zr (3 at 3.04 and 1 at 3.10 Å)", "Co": "4 Co at 2.46 Å, 2 Ru at 2.53 Å and 6 Zr (4 at 2.91 and 2 at 3.00 Å) [icosahedron]", "Ru": "6 Co at 2.53 Å and 6 Zr at 2.89 Å [icosahedron]"}, "lowest_mixture_of_other_formulas": [{"formula": "Zr6Co23", "space_group": "Fm-3m", "share_of_atoms": 0.569, "formation_energy_eV_per_atom": -0.195, "structure_is_from": "the Materials Project"}, {"formula": "ZrRu", "space_group": "Pm-3m", "share_of_atoms": 0.333, "formation_energy_eV_per_atom": -0.72, "structure_is_from": "the Materials Project"}, {"formula": "ZrCo", "space_group": "Pm-3m", "share_of_atoms": 0.098, "formation_energy_eV_per_atom": -0.318, "structure_is_from": "the Materials Project"}], "energy_above_that_mixture_meV_per_atom": 99}, "run_times": {"relaxation_and_ground_state": ["The learned potential PET-OMat, first guess at the structure, which DFT may not use (6 atoms): 16 s on 4 vCPUs (Intel Xeon).", "r²SCAN single point (6 atoms, 5×5×5 k-mesh, spin-polarised): 27 s on 4 vCPUs (Intel Xeon).", "r²SCAN relaxation, 4 runs (spin-polarised): from 10 s (6 atoms, 432 k-points, 7 steps) to 48 s (12 atoms, 256 k-points, 9 steps) on 16 vCPUs, summing to 1.8 min.", "r²SCAN single point, 7 runs: from 9 s (6 atoms, 8×8×8 k-mesh, light settings) to 44 s (12 atoms, 256 k-points, spin-polarised, light settings) on 4 vCPUs (Intel Xeon), summing to 2.9 min.", "r²SCAN single point, 6 runs (spin-polarised): from 8 s (12 atoms, 256 k-points, light settings) to 31 s (12 atoms, 500 k-points) on 16 vCPUs, summing to 2.1 min.", "r²SCAN single point with band energies (6 atoms, 1,024 k-points, bands at 278 k-points, spin-polarised): 23 s on 16 vCPUs (Intel Xeon).", "Together these used 83 vCPU-minutes."]}}